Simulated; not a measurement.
{"formula": "ScMg2Au", "space_group": "P4mm", "property": "relaxed structure and formation energy", "method": {"name": "r²SCAN", "program": "our DFT code", "known_error": "On alloys and other crystals with few anions or none in our tests, it missed measured formation enthalpies by 0.05 eV per atom and volumes by 1.5% on average. Its competing phases and elements may have used any of our builds. Put on one zero, their energies agreed within 0.13 meV per atom in nine of ten, but about one magnetic run in fifty ended in another state."}, "notes": ["A learned potential took the relaxation's first steps, and DFT finished it. No distortion of lower symmetry was looked for, except any that an order of spins or orbitals brings, so the crystal may be unstable against one.", "The values with spin–orbit coupling rest on a further run, with no atom moved. All the others leave it out. In our tests on six compounds, our DFT code and VASP differed by 0.01 eV per atom on average in the coupling's effect on the formation energy.", "The hull is built from a list of measured and predicted phases of these elements, in the same method. Most of those were relaxed by a learned potential and then loosely by DFT, which in a few left the potential's cell as it was.", "In our tests the cohesive energies of 22 transition metals missed by 0.4 eV per atom on average, and a compound carries its elements' errors in proportion.", "The states at the Fermi level are averaged over about 0.1 eV.", "A label such as Mg1 counts that element's sites, in the structure's order.", "The formation energy is relative to hcp Sc (ferromagnetic in r²SCAN, unlike the real metal; the moments lower that metal by about 40 meV per Sc atom), hcp Mg and fcc Au.", "Our list of phases has no other structure of this formula, so none was compared."], "structure": {"cell": {"a": 3.45, "c": 6.875}, "sites": [["Sc", "1a", 0, 0, 0], ["Mg", "1a", 0, 0, 0.4472], ["Mg", "1b", 0.5, 0.5, 0.7103], ["Au", "1b", 0.5, 0.5, 0.2148]], "relaxed_in": "r²SCAN", "before_relaxation": {"source": "a calculated one from the Alexandria database", "space_group": "P4mm", "cell": {"a": 3.423, "c": 7.138}, "sites": [["Sc", "1a", 0, 0, 0], ["Mg", "1a", 0, 0, 0.4406], ["Mg", "1b", 0.5, 0.5, 0.7104], ["Au", "1b", 0.5, 0.5, 0.2158]]}}, "values": {"formation_energy_eV_per_atom": -0.416, "energy_above_hull_meV_per_atom": 86, "cohesive_energy_eV_per_atom": 3.13, "band_gap_eV": 0.0, "states_at_fermi_level_per_eV_per_atom": 0.41, "unenhanced_sommerfeld_coefficient_mJ_per_K2_per_mol_of_atoms": 0.96, "density_g_per_cm3": 5.9, "volume_Å3_per_atom": 20.46, "magnetic_order": "none", "formation_energy_with_spin_orbit_eV_per_atom": -0.43, "band_gap_with_spin_orbit_eV": 0.0, "states_at_fermi_level_with_spin_orbit_per_eV_per_atom": 0.41, "dimensions_of_bonding": 3, "is_polar": true, "nearest_neighbours_Å": {"Sc–Au": 2.85, "Mg–Au": 2.92, "Mg–Mg": 3.04}, "neighbours": {"Sc": "4 Au at 2.85 Å, 5 Mg (1 at 3.07 and 4 at 3.15 Å) and 4 Sc at 3.45 Å", "Mg1": "4 Au at 2.92 Å, 8 Mg (4 at 3.04 and 4 at 3.45 Å) and 1 Sc at 3.07 Å", "Mg2": "8 Mg (4 at 3.04 and 4 at 3.45 Å), 4 Sc at 3.15 Å and 2 Au at 3.41 and 3.47 Å", "Au": "4 Sc at 2.85 Å, 6 Mg (4 at 2.92, 1 at 3.41 and 1 at 3.47 Å) and 4 Au at 3.45 Å"}, "lowest_mixture_of_other_formulas": [{"formula": "ScMg4Au", "space_group": "Cmmm", "share_of_atoms": 0.5, "formation_energy_eV_per_atom": -0.337, "structure_is_by_analogy": true}, {"formula": "ScMgAu", "space_group": "Pnma", "share_of_atoms": 0.5, "formation_energy_eV_per_atom": -0.667, "structure_is_from": "OQMD"}], "energy_above_that_mixture_meV_per_atom": 86}, "notes_on_the_results": {"notes": ["No lower state came from starting with parallel or opposed spins."]}, "run_times": {"relaxation_and_ground_state": ["The learned potential PET-MAD, first guess at the structure, which DFT may not use (4 atoms): 9 s on 4 vCPUs (AMD EPYC).", "Our DFT code, r²SCAN single point, 12 runs: from 7 s (4 atoms, 400 k-points, light settings) to 33 s (8 atoms, 250 k-points, spin-polarised, light settings) on 4 vCPUs (Intel Xeon), summing to 3.2 min.", "Our DFT code, r²SCAN relaxation (4 atoms, 486 k-points, 4 steps): 15 s on 4 vCPUs (Intel Xeon).", "Our DFT code, r²SCAN relaxation (4 atoms, 2,560 k-points, 6 steps): 20 s on 16 vCPUs (Intel Xeon).", "Our DFT code, r²SCAN single point with band energies (4 atoms, 512 k-points, bands at 256 k-points): 21 s on 4 vCPUs (Intel Xeon).", "Our DFT code, r²SCAN single point with density of states (4 atoms, 1,728 k-points): 28 s on 4 vCPUs (Intel Xeon).", "Our DFT code, r²SCAN+SOC single point with density of states (4 atoms, 1,728 k-points): 12 s on 16 vCPUs (AMD EPYC).", "Together these used 26 vCPU-minutes."]}}